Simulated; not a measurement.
{"formula": "Ag13Ga2", "space_group": "P-1", "property": "relaxed structure and formation energy", "method": {"name": "r²SCAN", "program": "dft", "known_error": "On alloys and other crystals with few anions or none in our tests, it missed measured formation enthalpies by 0.05 eV per atom and volumes by 1.5% on average. Its competing phases and elements may have used any of our builds. Put on one zero, their energies agreed within 0.13 meV per atom in nine of ten, but about one magnetic run in fifty ended in another state."}, "notes": ["A learned potential took the relaxation's first steps, and DFT finished it. No distortion of lower symmetry was looked for, except any that an order of spins or orbitals brings, so the crystal may be unstable against one.", "The hull is built from a list of measured and predicted phases of these elements, in the same method. Most of those were relaxed by a learned potential and then loosely by DFT, which in a few left the potential's cell as it was.", "In our tests the cohesive energies of 22 transition metals missed by 0.4 eV per atom on average, and a compound carries its elements' errors in proportion.", "The states at the Fermi level are averaged over about 0.1 eV.", "A label such as Ag1 counts that element's sites, in the structure's order.", "The formation energy is relative to fcc Ag and α-Ga.", "Our list of phases has no other structure of this formula, so none was compared."], "structure": {"cell": {"a": 5.019, "b": 7.08, "c": 7.674, "alpha": 109.17, "beta": 95.58, "gamma": 89.51}, "sites": [["Ag", "1a", 0, 0, 0], ["Ag", "2i", 0.1376, 0.2566, 0.7907], ["Ag", "2i", 0.1992, 0.4007, 0.1961], ["Ag", "2i", 0.2644, 0.5265, 0.5984], ["Ag", "2i", 0.3324, 0.6645, 0.0017], ["Ag", "2i", 0.3854, 0.8045, 0.406], ["Ag", "2i", 0.4707, 0.9297, 0.7997], ["Ga", "2i", 0.0699, 0.1385, 0.3939]], "relaxed_in": "r²SCAN", "before_relaxation": {"source": "a calculated one from the Alexandria database", "space_group": "P-1", "cell": {"a": 5.059, "b": 7.151, "c": 7.74, "alpha": 107.46, "beta": 96.61, "gamma": 90.21}, "sites": [["Ag", "1a", 0, 0, 0], ["Ag", "2i", 0.1345, 0.2583, 0.7924], ["Ag", "2i", 0.1997, 0.3995, 0.1976], ["Ag", "2i", 0.2639, 0.5282, 0.599], ["Ag", "2i", 0.3335, 0.665, 0.0019], ["Ag", "2i", 0.3914, 0.8032, 0.4053], ["Ag", "2i", 0.4678, 0.9313, 0.7996], ["Ga", "2i", 0.0682, 0.1385, 0.3951]]}}, "values": {"formation_energy_eV_per_atom": 0.003, "energy_above_hull_meV_per_atom": 11, "cohesive_energy_eV_per_atom": 2.86, "band_gap_eV": 0.0, "states_at_fermi_level_per_eV_per_atom": 0.26, "unenhanced_sommerfeld_coefficient_mJ_per_K2_per_mol_of_atoms": 0.62, "density_g_per_cm3": 9.99, "volume_Å3_per_atom": 17.08, "magnetic_order": "none", "dimensions_of_bonding": 3, "is_polar": false, "nearest_neighbours_Å": {"Ag–Ga": 2.81, "Ag–Ag": 2.84}, "neighbours": {"Ag1": "2 Ga at 2.84 Å and 10 Ag at 2.87 to 2.92 Å [cuboctahedron]", "Ag2": "2 Ga at 2.84 and 2.87 Å and 10 Ag at 2.86 to 2.93 Å [cuboctahedron]", "Ag3": "11 Ag at 2.86 to 2.94 Å and 1 Ga at 2.87 Å [cuboctahedron]", "Ag4 and Ag7": "2 Ga at 2.81 to 2.93 Å and 10 Ag at 2.84 to 2.96 Å [cuboctahedron]", "Ag5": "12 Ag at 2.86 to 2.93 Å [cuboctahedron]", "Ag6": "3 Ga (1 at 2.83, 1 at 2.86 and 1 at 2.96 Å) and 9 Ag at 2.84 to 2.96 Å [cuboctahedron]", "Ga": "11 Ag at 2.81 to 2.96 Å and 1 Ga at 3.06 Å [cuboctahedron]"}, "lowest_mixture_of_other_formulas": [{"formula": "Ag7Ga2", "space_group": "P-62m", "share_of_atoms": 0.6, "formation_energy_eV_per_atom": -0.014, "structure_is_by_analogy": true}, {"formula": "Ag", "share_of_atoms": 0.4}], "energy_above_that_mixture_meV_per_atom": 11}, "notes_on_the_results": {"notes": ["The relaxed crystal is itself among the listed phases, one from Alexandria.", "No lower state came from starting with parallel spins."]}, "run_times": {"relaxation_and_ground_state": ["The learned potential PET-MAD, first guess at the structure, which DFT may not use (15 atoms): 14 s on 4 vCPUs (AMD EPYC).", "r²SCAN single point, 5 runs (15 atoms): from 24 s (128 k-points, light settings) to 3.1 min (128 k-points, spin-polarised, light settings) on 4 vCPUs, summing to 7.6 min.", "r²SCAN relaxation (15 atoms, 160 k-points, 6 steps): 3.5 min on 4 vCPUs (Intel Xeon Platinum 8259CL).", "r²SCAN relaxation (15 atoms, 360 k-points, 5 steps): 36 s on 16 vCPUs (AMD EPYC 9R45).", "r²SCAN single point with band energies (15 atoms, 192 k-points, bands at 490 k-points): 4.4 min on 4 vCPUs (Intel Xeon Platinum 8488C).", "Together these used 72 vCPU-minutes."]}}